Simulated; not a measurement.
{"fragment": "I2", "formula": "I2", "face": "C49-TiSi₂(021)", "about": "Part of a network of reactions for the thermal atomic layer deposition of TiSi2 on itself. The slab was cut from the crystal at rev-vdW-DF2's lattice (a = 3.537, b = 13.585, c = 3.572 Å), and is 8.6 Å thick, with its lowest 56% of atoms held and Si outermost. In rev-vdW-DF2 it had the lowest surface energy, by only 0.1%, of 34 endings of 9 low-index faces that aren't polar, each in its smallest cell, at chemical potentials midway between those of the film's equilibria with its two neighbouring solids. In rev-vdW-DF2's tests of this slab with Cl, CO and an adatom, a finer k-mesh than the energies' moved an energy of adsorption by up to 0.010 eV (0.7%), a wider cell (where the site was the same) by 0.01 eV (0.8%), and more held layers by 0.04 eV (3.3%), where the percentages are of those energies' mean size. By rev-vdW-DF2's static energies this ending would take up more Si even at the film's Si-poor limit, so a lone fragment here binds to a face that would probably be partly covered. The solid TiSi2 of a cycle's reactions is the usual form, against which this one's static energy is -0.015 eV an atom in rev-vdW-DF2. The film is taken to be this form of the crystal, though it may grow in another, or be amorphous.", "method": "Plane-wave PAW DFT. rev-vdW-DF2 made the structures and vibrations, from starts that learned potentials proposed, and r²SCAN+rVV10, optB88-vdW and RPBE are single points on those structures. optB88-vdW is close kin to rev-vdW-DF2, so their agreement shows little, and RPBE has no dispersion, so it binds large fragments too weakly. A star marks what is adsorbed. Each fragment is alone in its cell on a clean face, where a film that grows is crowded and rough. Energies are electronic, with no zero-point energy unless they say so. The slab is Ti30Si60, with its lowest 50 atoms held, in a cell of 1.36 nm² by 22.5 Å, with a dipole correction. Its k-mesh is 2×2 shifted for structures and 3×3 for energies, which are extrapolated from a Gaussian smearing of 0.2 eV. Each energy had a search for lower electronic states. rev-vdW-DF2's also tested for a magnet, and the other methods have spin only where it found one. Free molecules and solids were relaxed in rev-vdW-DF2 too, in cells and meshes of their own, and each method has one cutoff for them and the slab. Atoms count as bonded within 1.22 times the sum of their covalent radii plus 0.1 Å, and hollows of different stacking aren't told apart. Wavenumbers are with the slab held still, so by the reduced mass the stretch of a bond to one of its atoms is too low, by up to about half where that atom is much the lighter.", "search": "The learned potential PET-MAD relaxed 40 starts, which were made by docking it at random sites. Another learned potential relaxed 48 more starts. DFT relaxed 2 of the proposed structures.", "known_errors": ["Against 9 binding energies of H, O and small molecules on Ru, Rh and Ir, derived from measurements, the mean absolute error was 0.33 eV (29% of the mean size) in rev-vdW-DF2, 0.49 (43%) in r²SCAN+rVV10, 0.33 (29%) in optB88-vdW and 0.29 (25%) in RPBE. In rev-vdW-DF2, all of them were too strong. RPBE's error is mostly that of NH₃ and two alkanes, which it binds too weakly or not at all. In rev-vdW-DF2, 7 differences between them of over 0.2 eV (0.61 on average) were 25% off, and 100% had the right sign. So rev-vdW-DF2 missed our pass mark (0.2 eV and 25%, with differences under 50% off and 85% right in sign). Trends between faces are barely tested. No measured case had a halogen, a precursor or a large ligand, or was on Mo or a compound.", "A random 75 early fragments were searched again, about three times as hard and from another seed. In rev-vdW-DF2 that found a state over 0.1 eV lower (3% of a mean formation energy) in 6 of them, by at most 0.8 eV. The larger ones among them had had about 50 to 65 starts on PET-MAD, where later ones have 112."], "first_starts_that_became_something_else_on_PET-MAD": {"2 I*": 40}, "outcome": "No minimum was found in which it stays whole. In rev-vdW-DF2 the lowest of its starts relaxed to 2 I*.", "run_times": ["a search for a fragment's poses with the learned potential PET-MAD (92 atoms): 210 s on 16 vCPUs (Intel Xeon).", "relaxations with a learned potential, and not DFT (92 atoms): 6 s on one shared H100.", "rev-vdW-DF2 relaxation of a slab, 3 runs (90 to 92 atoms): 52 to 110 s each on 16 vCPUs (AMD EPYC, Intel Xeon).", "rev-vdW-DF2 single point on a slab, with a search for lower electronic states, 2 runs (90 atoms): 19 to 250 s each on 16 vCPUs (AMD EPYC).", "r²SCAN+rVV10 single point on a slab, with a search for lower electronic states (90 atoms): 239 s on 16 vCPUs (Intel Xeon).", "optB88-vdW single point on a slab, with a search for lower electronic states (90 atoms): 46 s on 16 vCPUs (AMD EPYC).", "RPBE single point on a slab, with a search for lower electronic states (90 atoms): 59 s on 16 vCPUs (Intel Xeon)."]}